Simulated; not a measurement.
{"formula": "SrSbAsO6", "space_group": "P312", "property": "surface energy and band edges", "of": {"face": "(0 0 0 1)", "termination": "half a plane of Sr, with 3 O at 1.64 Å beneath it as cut"}, "method": {"name": "r²SCAN on a slab, with HSE06 for the band edges that are marked so", "program": "dft", "known_error": "In our tests on ten faces, ionisation energies were on average 0.4 eV off in HSE06 and 0.8 in r²SCAN, and up to 1.1 and 1.7 too low (MgO), and seven faces' affinities 0.3 and 0.4 eV off on average, and up to 0.9 and 1.2; the surface energy is untested."}, "notes": ["The band edges are the crystal's own, and leave out the face's states in the gap.", "The cut leaves half of one plane on each side, and a face that ends in a whole plane can have very different values.", "The cut breaks 13.4 Sr–O (2.54 Å) bonds per nm², for the two new faces together.", "The slab is bare and stoichiometric. A learned potential (PET-OMat) chose its cut and starting positions, from which r²SCAN relaxed it, with its middle held. A reconstruction may have been missed.", "The values leave out spin–orbit coupling.", "The remaining notes are on the crystal's structure and ground state.", "The gap in r²SCAN is typically 20 to 30% too narrow, by our tests."], "structure": {"cell": {"a": 5.088, "c": 5.422}, "sites": [["Sr", "1a", 0, 0, 0], ["Sb", "1d", "1/3", "2/3", 0.5], ["As", "1f", "2/3", "1/3", 0.5], ["O", "6l", 0.3896, 0.0204, 0.3031]], "relaxed_in": "r²SCAN", "starting_structure": "a calculated one from the Alexandria database", "slab": {"atoms": 72, "thickness_A": 21.7, "surface_cell": {"a": 5.09, "b": 8.81, "gamma": 90.0}}}, "values": {"surface_energy_J_per_m2": 1.04, "ionisation_energy_eV": 4.65, "electron_affinity_eV": 0.74, "ionisation_energy_hse06_eV": 5.47, "electron_affinity_hse06_eV": 0.42, "gap_at_face_eV": 3.64, "filled_surface_states_above_valence_top_eV": 0.27, "tensile_surface_stress_averaged_over_directions_N_per_m": -1.1, "outer_atoms_move_out_from_slab_middle_A": {"Sr": -0.45}}, "ground_state": {"method": "r²SCAN", "program": "dft", "energy_above_hull_meV_per_atom": 17, "magnetic_order": "none"}, "run_times": {"this_property": ["The learned potential PET-OMat, first guess at the structure, which DFT may not use (9 atoms): 9 s on 4 vCPUs (AMD EPYC).", "The learned potential PET-OMat, screening and relaxations of candidate slabs, 3 runs (at most 128 atoms): from 85 s (1 face) to 9.3 min (13 faces) on 16 vCPUs, summing to 12 min.", "r²SCAN single point, 8 runs (cell with vacuum): from 14 s (45 atoms, 12 k-points) to 68 s (72 atoms, 12 k-points) on 16 vCPUs, summing to 3.9 min.", "r²SCAN single point, 6 runs: from 10 s (9 atoms, 96 k-points) to 28 s (27 atoms, 16 k-points, cell with vacuum) on 4 vCPUs (AMD EPYC), summing to 93 s.", "r²SCAN relaxation in a fixed cell, 6 runs (cell with vacuum): from 9 s (27 atoms, 12 k-points, 5 steps) to 70 s (45 atoms, 12 k-points, 6 steps) on 16 vCPUs, summing to 3.5 min.", "r²SCAN single point with band energies, 3 runs (cell with vacuum): from 84 s (45 atoms, 12 k-points, bands at 29 k-points) to 2.7 min (72 atoms, 12 k-points, bands at 22 k-points) on 16 vCPUs (Intel Xeon), summing to 6.8 min.", "r²SCAN single point with band energies (9 atoms, 4×4×4 k-mesh, bands at 1 k-point): 5 s on 4 vCPUs (AMD EPYC).", "HSE06 single point with band energies (9 atoms, 4×4×4 k-mesh, bands at 2 k-points): 20 s on 16 vCPUs (AMD EPYC).", "HSE06 single point, 3 runs (cell with vacuum): from 27 s (27 atoms, 9 k-points) to 52 s (54 atoms, 6 k-points) on 16 vCPUs, summing to 2.1 min.", "Together these used 7.8 vCPU-hours.", "These runs were for 3 cuts of its faces together."]}}